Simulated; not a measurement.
{"material": "PtSSe on WSeTe", "family": "stacked monolayers of transition-metal dichalcogenides", "design": {"first": "WSeTe", "second": "PtSSe"}, "what": "The band offsets of one monolayer on another. The barrier for an electron is the second sheet's conduction edge less the first's, and for a hole the first's valence edge less the second's. Where a sheet's two faces are of different elements, the one named last faces the other sheet. A polar sheet's free structure may be given either way up. No sheet's stability was tested. Structures are Cartesian, in Å.", "method": "Each free sheet is relaxed in r²SCAN+rVV10 within its structure type, after a rough relaxation in PBEsol. Its band edges against the vacuum are HSE06's, with r²SCAN's shift by spin–orbit coupling. A slightly strained common cell, relaxed in r²SCAN+rVV10, adds the dipole that joining makes. It stands for a twisted or incommensurate stack, on which the spacing and binding depend. The sheets' mixing of states and screening of each other are left out, as are excitons, and an alloy is one ordered cell. All is in VASP, without spin polarisation.", "check_against_measurements": {"summary": "Five measured barriers for electrons, all between dichalcogenides of Mo, W or Pt, were missed by 0.07 eV on average, and the difference between two that share a sheet by 0.13 eV, against 0.29 for predicting no change. Three are differences of excitons' energies that neglect their binding, so are probably too small (Baranowski 2017, Catanzaro 2023, Zhao 2024), one is converted from a valence offset (Li 2021, with Goryca 2019's gaps), and the only one from tunnelling spectra was missed by 0.26 eV (Zhang 2025). No polar sheet, no sheet of Zr, Hf or Pd, and no gap or binding energy was checked.", "properties": {"barrier for electrons": {"bar": "missed, with only five measured junctions and four independent changes, where it asks for six of each (their error in a change was 0.13 eV, against 0.29 for predicting none)", "least_change_taken_as_resolved": "0.3 eV"}}, "failed": {"barrier for holes": "an error in a change of 1.12 eV, against a bar of 0.35 and 1.07 for predicting no change, mostly through three doubtful measurements among nine"}}, "first": {"name": "WSeTe", "formula": "WTeSe", "structure_type": "trigonal prisms, like MoS₂", "edges_against_the_facing_vacuum_eV": {"r2SCAN": {"valence": -4.731, "conduction": -3.255}, "HSE06": {"valence": -4.903, "conduction": -3.104}, "HSE06_with_spin_orbit_shift": {"valence": -4.648, "conduction": -3.154}}, "edges_in_this_cell's_zone": ["K", "K"], "gap_eV": 1.493, "least_direct_gap_eV": 1.493, "vacuum_rise_from_far_to_facing_side_eV": -0.772, "before_relaxing": {"symbols": ["Se", "W", "Te"], "cell": [[3.3667, 0.0, 0.0], [-1.68335, 2.915648, 0.0], [0.0, 0.0, 17.626594]], "positions": [[-0.0, 1.943765, 7.0], [0.0, 0.0, 8.681272], [-0.0, 1.943765, 10.626594]]}, "relaxed": {"symbols": ["Se", "W", "Te"], "cell": [[3.420132, 0.0, 0.0], [-1.710066, 2.961921, 0.0], [0.0, 0.0, 17.471381]], "positions": [[-0.0, 1.974614, 7.0], [-0.0, 0.0, 8.614194], [-0.0, 1.974614, 10.471381]]}}, "second": {"name": "PtSSe", "formula": "PtSeS", "structure_type": "octahedra, like CdI₂", "edges_against_the_facing_vacuum_eV": {"r2SCAN": {"valence": -5.9, "conduction": -4.115}, "HSE06": {"valence": -6.179, "conduction": -3.911}, "HSE06_with_spin_orbit_shift": {"valence": -6.042, "conduction": -3.931}}, "edges_in_this_cell's_zone": ["Γ", "0.45 Å⁻¹ from Γ"], "gap_eV": 2.111, "least_direct_gap_eV": 2.29, "vacuum_rise_from_far_to_facing_side_eV": -0.744, "before_relaxing": {"symbols": ["S", "Pt", "Se"], "cell": [[3.4463, 0.0, 0.0], [-1.72315, 2.984583, 0.0], [0.0, 0.0, 16.970596]], "positions": [[-0.0, 1.989722, 7.0], [0.0, 0.0, 8.359818], [1.72315, 0.994861, 9.970596]]}, "relaxed": {"symbols": ["S", "Pt", "Se"], "cell": [[3.606292, 0.0, 0.0], [-1.803146, 3.12314, 0.0], [0.0, 0.0, 16.576884]], "positions": [[-0.0, 2.082093, 7.0], [-0.0, 0.0, 8.224162], [1.803146, 1.041047, 9.576884]]}}, "alignment": "type II, with electrons in PtSSe and holes in WSeTe, 0.87 eV apart", "barriers_from_first_into_second_eV": {"electron": -0.621, "hole": 1.239}, "stack": {"principal_strains": [[0.0066, 0.0066], [-0.0064, -0.0064]], "spacing_A": 3.695, "rigid_binding_meV_per_A2": 16.11, "rise_of_second_sheet_by_the_dipole_eV": 0.155, "before_relaxing": {"symbols": ["Se", "W", "Te", "Se", "W", "Te", "Se", "W", "Te", "Se", "W", "Te", "Se", "W", "Te", "Se", "W", "Te", "Se", "W", "Te", "Se", "W", "Te", "Se", "W", "Te", "Se", "W", "Te", "Se", "W", "Te", "Se", "W", "Te", "Se", "W", "Te", "S", "Pt", "Se", "S", "Pt", "Se", "S", "Pt", "Se", "S", "Pt", "Se", "S", "Pt", "Se", "S", "Pt", "Se", "S", "Pt", "Se", "S", "Pt", "Se", "S", "Pt", "Se", "S", "Pt", "Se", "S", "Pt", "Se", "S", "Pt", "Se"], "cell": [[12.412272, 0.0, 0.0], [-6.206137, 10.749343, 0.0], [0.0, 0.0, 23.477265]], "positions": [[-1.909581, 7.717477, 7.0], [-3.819161, 8.268725, 8.614194], [-1.909581, 7.717477, 10.471381], [1.432185, 8.54435, 7.0], [-0.477396, 9.095598, 8.614194], [1.432185, 8.54435, 10.471381], [4.77395, 9.371222, 7.0], [2.86437, 9.922471, 8.614194], [4.77395, 9.371222, 10.471381], [0.477395, 5.236859, 7.0], [-1.432186, 5.788108, 8.614194], [0.477395, 5.236859, 10.471381], [3.81916, 6.063732, 7.0], [1.90958, 6.61498, 8.614194], [3.81916, 6.063732, 10.471381], [7.160926, 6.890605, 7.0], [5.251346, 7.441853, 8.614194], [7.160926, 6.890605, 10.471381], [2.86437, 2.756242, 7.0], [0.95479, 3.30749, 8.614194], [2.86437, 2.756242, 10.471381], [6.206136, 3.583114, 7.0], [4.296556, 4.134363, 8.614194], [6.206136, 3.583114, 10.471381], [9.547902, 4.409987, 7.0], [7.638321, 4.961235, 8.614194], [9.547902, 4.409987, 10.471381], [-4.296556, 10.198095, 7.0], [0.0, 0.0, 8.614194], [-4.296556, 10.198095, 10.471381], [5.251346, 0.275624, 7.0], [3.341766, 0.826873, 8.614194], [5.251346, 0.275624, 10.471381], [8.593112, 1.102497, 7.0], [6.683531, 1.653745, 8.614194], [8.593112, 1.102497, 10.471381], [-0.477395, 1.929369, 7.0], [10.025297, 2.480618, 8.614194], [-0.477395, 1.929369, 10.471381], [8.584848, 0.17, 16.477265], [9.619204, 1.961557, 15.253103], [7.550492, 1.961557, 13.900381], [5.48178, 5.544672, 16.477265], [6.516136, 7.336229, 15.253103], [4.447424, 7.336228, 13.900381], [5.48178, 1.961557, 16.477265], [6.516136, 3.753114, 15.253103], [4.447424, 3.753114, 13.900381], [-0.724356, 9.127786, 16.477265], [6.516136, 0.17, 15.253103], [4.447424, 0.17, 13.900381], [2.378712, 7.336229, 16.477265], [3.413068, 9.127786, 15.253103], [1.344355, 9.127786, 13.900381], [2.378712, 3.753115, 16.477265], [3.413068, 5.544672, 15.253103], [1.344356, 5.544671, 13.900381], [2.378712, 0.17, 16.477265], [3.413068, 1.961557, 15.253103], [1.344356, 1.961557, 13.900381], [-0.724356, 5.544672, 16.477265], [0.31, 7.336229, 15.253103], [-1.758713, 7.336228, 13.900381], [-0.724356, 1.961557, 16.477265], [0.31, 3.753114, 15.253103], [-1.758712, 3.753114, 13.900381], [5.48178, 9.127786, 16.477265], [0.31, 0.17, 15.253103], [10.65356, 0.17, 13.900381], [-3.827424, 7.336229, 16.477265], [-2.793069, 9.127786, 15.253103], [-4.861781, 9.127786, 13.900381], [8.584848, 3.753115, 16.477265], [-2.793068, 5.544672, 15.253103], [7.550492, 5.544671, 13.900381]]}, "relaxed": {"symbols": ["Se", "W", "Te", "Se", "W", "Te", "Se", "W", "Te", "Se", "W", "Te", "Se", "W", "Te", "Se", "W", "Te", "Se", "W", "Te", "Se", "W", "Te", "Se", "W", "Te", "Se", "W", "Te", "Se", "W", "Te", "Se", "W", "Te", "Se", "W", "Te", "S", "Pt", "Se", "S", "Pt", "Se", "S", "Pt", "Se", "S", "Pt", "Se", "S", "Pt", "Se", "S", "Pt", "Se", "S", "Pt", "Se", "S", "Pt", "Se", "S", "Pt", "Se", "S", "Pt", "Se", "S", "Pt", "Se", "S", "Pt", "Se"], "cell": [[12.412272, 0.0, 0.0], [-6.206137, 10.749343, 0.0], [0.0, 0.0, 23.752563]], "positions": [[-1.909558, 7.717348, 7.0], [-3.819808, 8.269637, 8.606801], [-1.910702, 7.720279, 10.448842], [1.432142, 8.544197, 7.000115], [-0.476781, 9.095583, 8.60471], [1.432448, 8.54028, 10.450271], [4.77362, 9.371249, 7.00086], [2.86454, 9.92188, 8.607494], [4.774544, 9.369168, 10.457847], [0.477345, 5.236812, 7.000403], [-1.433119, 5.788145, 8.605932], [0.473689, 5.23584, 10.453465], [3.819306, 6.063459, 7.001093], [1.90909, 6.613444, 8.606181], [3.81791, 6.060562, 10.458881], [7.160981, 6.890559, 7.000499], [5.250507, 7.440899, 8.608609], [7.159358, 6.892617, 10.458303], [2.864364, 2.756519, 7.000515], [0.954884, 3.307183, 8.608339], [2.866173, 2.75643, 10.458979], [6.206218, 3.583192, 7.000333], [4.29724, 4.133632, 8.608107], [6.2072, 3.583743, 10.460286], [9.547673, 4.409828, 7.000853], [7.637533, 4.961901, 8.607855], [9.544614, 4.412603, 10.457152], [-4.296454, 10.198042, 7.000602], [-0.00017, 0.000239, 8.606647], [-4.294746, 10.201045, 10.455593], [5.251563, 0.275992, 7.000502], [3.343138, 0.827584, 8.60758], [5.256163, 0.276353, 10.452891], [8.59316, 1.102425, 7.000309], [6.685039, 1.65473, 8.607156], [8.594612, 1.101173, 10.457077], [-0.477283, 1.929696, 7.000848], [10.024902, 2.481369, 8.608785], [-0.478217, 1.929254, 10.458463], [8.5838, 0.170173, 16.751376], [9.618876, 1.960867, 15.5166], [7.547289, 1.964057, 14.149815], [5.481606, 5.544444, 16.752563], [6.515952, 7.335789, 15.51743], [4.449164, 7.337079, 14.149389], [5.481373, 1.962315, 16.752113], [6.51553, 3.753127, 15.517402], [4.447573, 3.754302, 14.14787], [-0.724402, 9.127535, 16.751524], [6.516327, 0.170718, 15.519623], [4.443982, 0.170122, 14.153281], [2.379969, 7.33658, 16.751716], [3.413957, 9.128331, 15.517606], [1.34363, 9.131195, 14.155726], [2.379438, 3.753388, 16.75169], [3.413824, 5.545032, 15.518279], [1.349374, 5.54639, 14.152382], [2.378275, 0.170279, 16.751178], [3.411814, 1.962026, 15.517464], [1.345196, 1.961686, 14.149014], [-0.724495, 5.544829, 16.751389], [0.310059, 7.335723, 15.520145], [-1.757914, 7.333491, 14.157072], [-0.723965, 1.961735, 16.750793], [0.309369, 3.752978, 15.517072], [-1.756794, 3.752088, 14.150588], [5.482613, 9.126775, 16.751328], [0.310031, 0.170421, 15.516506], [10.652981, 0.171259, 14.148574], [-3.827011, 7.335429, 16.751731], [-2.794044, 9.128384, 15.519144], [-4.863326, 9.123694, 14.150893], [8.584274, 3.752099, 16.751908], [-2.793222, 5.543669, 15.519029], [7.55053, 5.541646, 14.148571]]}}, "run_times": ["r²SCAN+rVV10 relaxation of a free sheet in VASP, on 9×9 k-points, 2 runs (3 atoms): 325 to 334 s each on 16 vCPUs (Intel Xeon).", "r²SCAN and HSE06 bands of a free sheet in VASP, on 18×18 k-points, 2 runs (3 atoms): 241 to 274 s each on 16 vCPUs (AMD EPYC, Intel Xeon).", "r²SCAN bands of a free sheet with spin–orbit coupling in VASP, on 36×36 k-points, 2 runs (3 atoms): 333 to 374 s each on 16 vCPUs (AMD EPYC, Intel Xeon).", "r²SCAN+rVV10 search for the stack's spacing in VASP, on 2×2 k-points (75 atoms): 2,544 s on 60 vCPUs (AMD EPYC).", "r²SCAN+rVV10 relaxation of the stack in VASP, on 2×2 k-points (75 atoms): 1,321 s on 60 vCPUs (AMD EPYC).", "r²SCAN+rVV10 energy and dipole of the stack in VASP, on 2×2 k-points (75 atoms): 887 s on 60 vCPUs (AMD EPYC).", "r²SCAN+rVV10 energy and dipole of the stack's lower sheet in VASP, on 2×2 k-points (39 atoms): 516 s on 60 vCPUs (AMD EPYC).", "r²SCAN+rVV10 energy and dipole of the stack's upper sheet in VASP, on 2×2 k-points (36 atoms): 873 s on 60 vCPUs (AMD EPYC)."]}